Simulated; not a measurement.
{"formula": "HfTa5Nb6", "space_group": "Immm", "property": "plasma frequency and Fermi velocity", "method": {"name": "r²SCAN", "program": "The DFT code and BoltzTraP2 26.3.1", "known_error": "In our tests on 28 metals, its plasma frequencies missed the measured ones by 13% in the median and were mostly too high, most of all in the magnets Fe and FeSn, at 1.7 and 2.6 times the measured."}, "notes": ["BoltzTraP2 interpolated the bands from 2800 irreducible k-points. The sums over the Fermi surface are at 300 K, without spin–orbit coupling. The plasma frequency is Drude's, unscreened. All electrons are taken to have one mean free path λ, which isn't calculated. Correlations that make electrons heavier are left out."], "structure": {"cell": {"a": 4.7, "b": 6.668, "c": 14.047}, "sites": [["Hf", "2a", 0, 0, 0], ["Ta", "2d", 0.5, 0, 0.5], ["Ta", "4i", 0, 0, 0.3328], ["Ta", "4j", 0.5, 0, 0.1647], ["Nb", "4h", 0, 0.2386, 0.5], ["Nb", "8l", 0, 0.2545, 0.1708]], "relaxed_in": "r²SCAN", "starting_structure": "a calculated one from the Alexandria database"}, "values": {"plasma_frequency_eV": 6.42, "rms_fermi_velocity_1e5_m_per_s": 4.56, "resistivity_times_mean_free_path_1e-16_ohm_m2": 5.83, "lowest_plasma_frequency_eV": 5.6, "highest_plasma_frequency_eV": 7.16, "resistivity_times_mean_free_path_along_best_axis_1e-16_ohm_m2": 4.68, "resistivity_times_mean_free_path_along_worst_axis_1e-16_ohm_m2": 7.46}, "ground_state": {"method": "r²SCAN", "program": "dft", "energy_above_hull_meV_per_atom": 35, "magnetic_order": "none"}, "notes_on_the_results": {"notes": ["The plasma frequency is 7.16 eV along b, 6.41 along c and 5.60 along a, with a root mean square of 6.42. On their own k-mesh, these sums have 1.39 states per eV and atom at the Fermi level.", "The resistivity times λ is 4.68 × 10⁻¹⁶ Ω m² along b, 5.99 along c and 7.46 along a, with a harmonic mean of 5.83."]}, "run_times": {"this_property": ["r²SCAN single point with band energies, 12 runs (12 atoms, 192 k-points): from 11 s (bands at 65 k-points) to 39 s (bands at 933 k-points) on 16 vCPUs (AMD EPYC), summing to 5.6 min.", "BoltzTraP2, band interpolation and Boltzmann transport, 5 runs (12 atoms, 15 bands): from 6 s (65 irreducible k-points) to 56 s (2,800 irreducible k-points) on 4 vCPUs (AMD EPYC), summing to 93 s.", "Together these used 96 vCPU-minutes."]}}